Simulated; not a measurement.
{"formula": "TlVO(SO4)2", "space_group": "P2_12_12_1", "property": "point defect", "of": {"defect": "O vacancy", "site": ["O", "4a", 0.0533, 0.5866, 0.3601]}, "method": {"name": "DD-RSH-CAM supercell at one k-point, with the atoms held where r²SCAN left them after a search in PBEsol, and corrected for its size", "program": "VASP 6.6.1, with our DFT code for the band gap and the permittivities, and pydefect 0.10.1 for the correction", "known_error": "Seven anion vacancies' levels were 0.2 eV from measured ones on average."}, "notes": ["VASP then ran DD-RSH-CAM on four of the defect's structures and on the perfect cell, with the atoms held. Those are the states that were stable in r²SCAN or might become so, and the hybrid hasn't tested any other charge. The valence-band top is the perfect cell's highest level, moved by r²SCAN's step from its k-point to the true top, and the gap of 4.2 eV is DD-RSH-CAM's by our DFT code. These values leave out spin–orbit coupling, which hardly changes the ground state's gap. DD-RSH-CAM's share of exact exchange falls from 100% at short range to 29% at long range, which is the inverse of the crystal's electronic permittivity, and is half way between at 0.4 Å. Where a band edge is made of d levels whose shell isn't full, DD-RSH-CAM's gap can be far too wide: by 1 to 3 eV in the monoxides from MnO to NiO (Liu et al., 2020, J. Phys.: Condens. Matter 32, 015502). In our tests it is 0.7 eV too wide in TiO₂, whose shell is empty, and in LiCoO₂, whose cobalt has no moment, it is 6.5 eV where HSE06 gives 4.2.", "Only the nearest neighbours are listed, so longer bonds may be left out.", "The remaining notes are on the crystal's structure and ground state.", "The gap in r²SCAN is typically 20 to 30% too narrow, by our tests."], "caution": "Some of these results are doubtful; see the notes after them.", "values": {"host_band_gap_eV": 4.24, "stable_charges": [2, 1, 0], "further_charges_may_be_stable": true, "transition_levels": [{"charges": "+2/+1", "above_valence_band_eV": 1.15, "below_conduction_band_eV": 3.1}, {"charges": "+1/0", "above_valence_band_eV": null, "below_conduction_band_eV": null}]}, "structure": {"cell": {"a": 4.945, "b": 8.846, "c": 16.95}, "sites": [["Tl", "4a", 0.2254, 0.0865, 0.4446], ["V", "4a", 0.2471, 0.1692, 0.1918], ["S", "4a", 0.2436, 0.3755, 0.9255], ["S", "4a", 0.2467, 0.7706, 0.1991], ["O", "4a", 0.0214, 0.1928, 0.2855], ["O", "4a", 0.026, 0.9156, 0.6116], ["O", "4a", 0.0463, 0.3327, 0.7383], ["O", "4a", 0.0533, 0.5866, 0.3601], ["O", "4a", 0.2079, 0.2327, 0.6151], ["O", "4a", 0.2138, 0.5176, 0.4889], ["O", "4a", 0.2437, 0.336, 0.163], ["O", "4a", 0.2409, 0.7821, 0.445], ["O", "4a", 0.2459, 0.0828, 0.7371]], "relaxed_in": "r²SCAN", "starting_structure": "a calculated one from the Materials Cloud three-dimensional crystals database, as copied in the data set Massive Atomic Diversity"}, "ground_state": {"method": "r²SCAN", "program": "our DFT code", "energy_above_hull_meV_per_atom": 0, "magnetic_order": "none"}, "notes_on_the_results": {"notes": ["Charges from +2 to 0 were calculated, in a supercell of 104 atoms whose images lie 9.9 Å apart. There, at one mean-value k-point, away from Γ, VASP relaxed nine defect structures with PBEsol, and then, with r²SCAN, the best at each charge that the defect held. A relaxation stops, often at its first step in the second functional, once it is predicted to gain under 4 meV more in the first or 8 meV in the second, and that gain is counted. One that runs out of steps may have up to 50 meV left. The size correction (after Kumagai and Oba) uses a static permittivity of 7.6 to 19.0 by axis. Of three sites it is on the one that is lowest at a charge of +2, by 0.44 and 1.41 eV in PBEsol. Its other charges were started only there, and on another site its levels may differ. Of the nine sites that O has, only three were calculated.", "As the Fermi level rises through the gap, the defect's charge goes from +2 to +1, then 0. (+2/+1) lies 1.15 eV above the valence-band top and 3.10 eV below the conduction-band bottom. (+1/0) isn't settled: at a charge of 0, a further electron may well be held like the one before it, but this method can't show by how much. It isn't known whether the defect can turn negative.", "Counting from the valence-band top, the study from r²SCAN's energies, in HSE06's gap of 2.7 eV, has (+2/+1) at 1.64 eV; (+1/0) unsettled at 2.37 eV. That puts (+2/+1) 1.08 eV below HSE06's conduction-band bottom. That study's energy at a charge of +1 isn't plain r²SCAN's, whose self-interaction tends to spread a carrier. The trapped electron's energy is taken from its orbital, as calculated in the same structure without that carrier.", "At a charge of +2, one S atom nearby moves 1.2 Å away from the site, and then has 4 O at 1.42 to 1.71 Å. At a charge of +1, with one unpaired electron and 63% of the atoms' spin on one V, one S atom nearby moves 1.2 Å away from the site, and then has 4 O at 1.42 to 1.72 Å.", "At a charge of +1, DD-RSH-CAM leaves a force of 2.0 eV/Å, net of any in the perfect cell, on an atom, so that state might gain up to some tenths of an eV by relaxing. With self-interaction taken out, the study in r²SCAN traps an electron 1.08 eV from the conduction-band bottom, at a charge of +1. Methods can differ by half an eV or more on such a carrier, even on one structure.", "These further numbers aren't settled. By DD-RSH-CAM's own states, at +2, +1 and 0, (+1/0) lies 0.77 eV inside the conduction band."]}, "run_times": {"this_property": ["Our DFT code, r²SCAN DFPT permittivity and Born charges with their ground state (52 atoms, 24 k-points, further k-points of its own for the field's response): 2.7 min on 16 vCPUs (AMD EPYC).", "Our DFT code, RPA@r²SCAN dielectric matrix at one q-point with its ground state (52 atoms, 2 k-points, 3,093 empty bands, 100 eV screening cutoff): 5.4 min on 16 vCPUs (AMD EPYC).", "Our DFT code, DD-RSH-CAM single point (52 atoms, 18 k-points): 6.7 min on 32 vCPUs (AMD EPYC).", "Our DFT code, DD-RSH-CAM's screened stand-in single point with band energies (52 atoms, 18 k-points, bands at 2 k-points): 9.4 min on 32 vCPUs (AMD EPYC).", "Our DFT code, r²SCAN single point (52 atoms, 12 k-points): 31 s on 4 vCPUs (AMD EPYC).", "Our DFT code, r²SCAN single point (52 atoms, 60 k-points): 28 s on 16 vCPUs (AMD EPYC).", "Our DFT code, HSE06 single point with band energies (52 atoms, 18 k-points, bands at 2 k-points): 5.9 min on 32 vCPUs (AMD EPYC).", "Our DFT code, r²SCAN single point with band energies (52 atoms, 30 k-points, bands at 4 k-points): 21 s on 16 vCPUs (AMD EPYC).", "Our DFT code, r²SCAN DFPT Γ-point phonons, permittivity and Born charges with their ground state (52 atoms, 24 k-points, further k-points of its own for the field's response): 8.4 min on 16 vCPUs (AMD EPYC).", "Our DFT code, r²SCAN DFPT Γ-point phonons with their ground state (52 atoms, 80 k-points): 15 min on 16 vCPUs (AMD EPYC).", "pydefect, finite-size charge corrections, 14 runs: 2 to 5 s each on 4 vCPUs, summing to 43 s.", "Its runs, timed or not, include those on the perfect crystal, and the semilocal search for the defect's structures."]}}